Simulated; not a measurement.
{"formula": "Er2NiSn6", "space_group": "Cmmm", "property": "Bader charges", "method": {"name": "r²SCAN, with Bader's analysis of the density", "program": "our DFT code", "known_error": "In our tests on ten compounds of lanthanides with 4f in the core, our DFT code's charge on the lanthanide was 0.03 to 0.08 e higher than VASP's, and no other element's differed by more."}, "notes": ["Sites are numbered by element in the order of the structure's list, and are given only where an element's atoms differ by 0.05 e or more.", "A Bader charge is not an oxidation state: in a salt it's usually smaller, and in an alloy it also counts how the atoms share the space.", "Our own script averages the atoms' charges, and gives any maximum of the density on a bond between two like atoms of a non-metal or metalloid to those atoms.", "Electrons between the atoms, as in an electride, count as an atom's unless the density has a maximum there.", "The values leave out spin–orbit coupling.", "The remaining notes are on the crystal's structure and ground state.", "Er is calculated as trivalent, with its 4f electrons held in the core, so their moment and levels are left out. Its PAW file is pslibrary's, regenerated with an added f projector that was set by agreement with VASP.", "The ground state's values with spin–orbit coupling are our DFT code's without it, plus the changes that VASP finds in r²SCAN, since our DFT code can't add it with our PAW files that hold 4f electrons in the core."], "structure": {"cell": {"a": 4.311, "b": 22.658, "c": 4.369}, "sites": [["Er", "4i", 0, 0.1761, 0], ["Ni", "2c", 0.5, 0, 0.5], ["Sn", "4i", 0, 0.4312, 0], ["Sn", "4j", 0, 0.0696, 0.5], ["Sn", "4j", 0, 0.294, 0.5]], "relaxed_in": "r²SCAN", "starting_structure": "a calculated one from the Materials Project"}, "values": {"mean_charges_e": {"Er": 1.46, "Ni": -0.53, "Sn": -0.4}, "charges_of_unlike_sites_e": {"Sn1": -0.13, "Sn2": -0.12, "Sn3": -0.95}, "mean_basin_volumes_Å3": {"Er": 17.6, "Ni": 15.0, "Sn": 27.2}}, "ground_state": {"method": "r²SCAN", "program": "our DFT code", "energy_above_hull_meV_per_atom": 0, "magnetic_order_without_4f_moments": "none"}, "run_times": {"this_property": ["Our DFT code, r²SCAN single point with Bader charges (9 atoms, 480 k-points): 38 s on 4 vCPUs (AMD EPYC)."]}}